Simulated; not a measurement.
{"material": "amorphous La₂O₃", "defect": "electrons trapped by the film itself, singly and as a closed-shell pair", "method": "These results are calculated by density functional theory, in the hybrid HSE06 unless a key names another functional. The film is modelled by 6 periodic cells, with no surface, which were chosen from 9 for a low energy and a wide gap. First the learned potential PET-MAD-S 1.6 quenched them from the melt at about 400 K/ps, with springs to keep hot anions from pairing. r²SCAN then aged each by keeping whichever of over 100 local disturbances lowered it, and r²SCAN+rVV10 relaxed it to zero stress. Plain r²SCAN then relaxed its atoms once more. Each site is one cell, with the deepest trap that was found in it at each charge. A pair can lie elsewhere than a single carrier, or switch several bonds, so U needn't be one trap's. Our plane-wave PAW DFT code relaxed each charge at fixed volume and spin, first in r²SCAN (500 eV) from distorted starts and from the neighbouring charges' structures, and then in HSE06 (450 eV) from the best of those, at Γ. Spin–orbit coupling and zero-point motion are left out. Charged cells have Kumagai and Oba's correction, and vertical levels that of Gake et al., both in our own code, with the film's dielectric constants from perturbation theory in r²SCAN, at Γ in one to three of its cells.", "known_error": "In our tests, mostly on vacancies, H and main-group guests in oxides and nitrides, a site's thermodynamic level in HSE06 moved by 0.05 eV in VASP at the same structures (root mean square), by 0.2 in a cell four times as large, and by 0.2 with 60% more starts, which moved a mean of six sites by 0.1. Most hardly moved, and a few by 1 eV or more. Those starts moved HSE06's vertical levels by 0.4 eV, and formation energies in both HSE06 and r²SCAN by 0.2, apart from two sites in Si₃N₄. Where we compared them, HSE06's gaps of such cells lay from about 1.5 eV under measured ones (SiO₂ and AlN) to about 1 over (Nb₂O₅), so whether a level near an edge is in a real film's gap isn't settled.", "check_against_measurements": "In HSE06, eleven vertical levels in amorphous oxides were 0.9 eV from measured absorption, photoemission and detrapping energies (root mean square), which misses our bar of 0.6, though an absorption also has the attraction that these leave out. The error in a change was 1.2 eV, against 2.1 for predicting none. HSE06's thermodynamic levels in two silicate glasses failed against redox potentials in melts: under 80% of pairs were in order, and changes were worse than predicting none. A melt compensates each charge and these cells don't, and the errors follow the defect's charge, by about 1 eV for each unit.", "definitions": "A level is the Fermi level at which two relaxed charges are equal in energy, whatever barrier lies between them. A vertical level keeps the atoms of its first charge, and has no attraction between electron and hole. Each method's edges are its own highest filled and lowest empty levels of the same cell with nothing added. They can be tail states, and they and the film's own traps can lie on the miscoordinated atoms that a fast quench leaves. U is the level at which a charge gains an electron less that at which it loses one. A carrier counts as spread if under about half of it lies in a sphere of 15 atoms' volume. So small a cell can't hold a shallow, hydrogen-like state. A state with no unpaired electron is spin-restricted. Each method has its own state of each charge, which is the lowest that it found, except that one with a spread carrier has to be 0.7 eV lower to count. Charges that weren't tried can be lower, as the film itself can trap further carriers. A bond is any contact within 0.45 Å of the covalent radii's sum that no third atom bridges at over 80°.", "charges_tried": ["0", "−1", "−2"], "sites": 6, "levels": [{"charges": "0/−1", "above_valence_edge_in_hse06_ev": {"mean": 4.09, "standard_deviation": 0.18, "sites": 6}, "below_conduction_edge_in_hse06_ev": {"mean": 0.66, "standard_deviation": 0.13, "sites": 6}, "above_valence_edge_by_site_in_hse06_ev": [4.36, 3.99, 4.14, 4.21, 3.88, 3.98], "above_valence_edge_in_r2scan_ev": {"mean": 3.35, "standard_deviation": 0.12, "sites": 6}}, {"charges": "−1/−2", "above_valence_edge_in_hse06_ev": {"mean": 4.51, "standard_deviation": 0.14, "sites": 6}, "below_conduction_edge_in_hse06_ev": {"mean": 0.25, "standard_deviation": 0.16, "sites": 6}, "above_valence_edge_by_site_in_hse06_ev": [4.45, 4.77, 4.49, 4.48, 4.35, 4.51], "above_valence_edge_in_r2scan_ev": {"mean": 3.76, "standard_deviation": 0.12, "sites": 6}}, {"charges": "0/−2", "above_valence_edge_in_hse06_ev": {"mean": 4.3, "standard_deviation": 0.11, "sites": 6}, "below_conduction_edge_in_hse06_ev": {"mean": 0.46, "standard_deviation": 0.09, "sites": 6}, "above_valence_edge_by_site_in_hse06_ev": [4.4, 4.38, 4.32, 4.35, 4.12, 4.24], "above_valence_edge_in_r2scan_ev": {"mean": 3.55, "standard_deviation": 0.09, "sites": 6}}], "vertical_levels": [{"from_charge": "−1", "to_charge": "0", "above_valence_edge_in_hse06_ev": {"mean": 3.08, "standard_deviation": 0.12, "sites": 6}, "below_conduction_edge_in_hse06_ev": {"mean": 1.68, "standard_deviation": 0.13, "sites": 6}, "above_valence_edge_by_site_in_hse06_ev": [3.19, 3.04, 3.14, 3.16, 2.86, 3.08]}, {"from_charge": "−1", "to_charge": "−2", "above_valence_edge_in_hse06_ev": {"mean": 4.87, "standard_deviation": 0.07, "sites": 2}, "below_conduction_edge_in_hse06_ev": {"mean": -0.19, "standard_deviation": 0.1, "sites": 2}, "above_valence_edge_by_site_in_hse06_ev": [null, null, 4.92, null, 4.82, null], "notes_on_hse06": ["At 4 of the 6 sites there is no value, as a carrier lay away from the defect, the orbital nearest the gap wasn't the defect's, the changed state wasn't found on it, or a calculation failed. The mean leaves such sites out.", "At 2 of the 6 sites it lies within the conduction band."]}, {"from_charge": "−2", "to_charge": "−1", "above_valence_edge_in_hse06_ev": {"mean": 3.86, "standard_deviation": 0.11, "sites": 6}, "below_conduction_edge_in_hse06_ev": {"mean": 0.9, "standard_deviation": 0.17, "sites": 6}, "above_valence_edge_by_site_in_hse06_ev": [3.72, 4.02, 3.92, 3.85, 3.77, 3.88]}], "u_by_charge_in_hse06_ev": {"−1": {"mean": 0.41, "standard_deviation": 0.24, "sites": 6}}, "states_in_hse06": [{"charge": "0", "sites_where_it_is_the_lowest_of_the_charges_tried_somewhere_in_the_gap": 6, "sites_by_unpaired_electrons": {"0": 6}}, {"charge": "−1", "sites_by_where_its_carriers_lie": {"bound": 6}, "sites_where_it_is_the_lowest_of_the_charges_tried_somewhere_in_the_gap": 6, "sites_by_unpaired_electrons": {"1": 6}, "sites_by_element_with_most_spin": {"La": 6}}, {"charge": "−2", "sites_by_where_its_carriers_lie": {"bound": 6}, "sites_where_it_is_the_lowest_of_the_charges_tried_somewhere_in_the_gap": 6, "sites_by_unpaired_electrons": {"0": 6}}], "film": {"cells": 6, "atoms_in_a_cell": {"La": 42, "O": 63}, "atoms_of_all_its_cells_by_number_of_bonds_in_r2scan": {"La": {"5": 21, "6": 139, "7": 86, "8": 6}, "O": {"3": 15, "4": 277, "5": 82, "6": 4}}, "density_in_r2scan_rvv10_g_per_cm3": 6.2, "static_dielectric_constant_in_r2scan": 27.33, "electronic_dielectric_constant_in_r2scan": 4.31, "gap_in_hse06_ev": 4.76, "gap_in_r2scan_ev": 3.74}, "run_times": ["a batch of r²SCAN relaxations in our DFT code, 76 runs (105 atoms): 15 to 894 s each on 16 vCPUs (AMD EPYC).", "a batch of HSE06 relaxations in our DFT code, 30 runs (105 atoms): 51 to 1,988 s each on 16 vCPUs (AMD EPYC).", "a batch of HSE06 single points in our DFT code, 6 runs (105 atoms): 130 to 209 s each on 16 vCPUs (AMD EPYC)."]}